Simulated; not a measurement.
{"step": "CNH2* → NH2* + C*", "face": "Al₃Sc(111)", "about": "Part of a network of reactions for the thermal atomic layer deposition of Al3Sc on itself. The slab was cut from the crystal at rev-vdW-DF2's lattice (a = 4.094 Å), and is 7.3 Å thick, with its lowest 50% of atoms held and Al and Sc outermost. In rev-vdW-DF2 it had the lowest surface energy of 9 endings of 5 low-index faces that aren't polar, each in its smallest cell, at chemical potentials midway between those of the film's equilibria with its two neighbouring solids. In rev-vdW-DF2's tests of this slab with Cl, CO and an adatom, a finer k-mesh than the energies' moved an energy of adsorption by up to 0.03 eV (2.3%), a wider cell (where the site was the same) by 0.04 eV (2.8%), and more held layers by 0.11 eV (7.6%), where the percentages are of those energies' mean size.", "method": "Plane-wave PAW DFT in our DFT code. rev-vdW-DF2 made the structures and vibrations, from starts that learned potentials proposed, and r²SCAN+rVV10, optB88-vdW and RPBE are single points on those structures. optB88-vdW is close kin to rev-vdW-DF2, so their agreement shows little, and RPBE has no dispersion, so it binds large fragments too weakly. A star marks what is adsorbed. Each fragment is alone in its cell on a clean face, where a film that grows is crowded and rough. Energies are electronic, with no zero-point energy unless they say so. The slab is Al48Sc16, with its lowest 32 atoms held, in a cell of 1.16 nm² by 22.5 Å, with a dipole correction. Its k-mesh is 2×2 shifted for structures and 3×3 shifted for energies, which are extrapolated from a Gaussian smearing of 0.2 eV. Each energy had a search for lower electronic states. rev-vdW-DF2's also tested for a magnet, and the other methods have spin only where it found one. Wavenumbers are with the slab held still, so by the reduced mass the stretch of a bond to one of its atoms is too low, by up to about half where that atom is much the lighter. Reactants and products are each at their lowest found, and apart, from runs that aren't among those timed here. Atoms count as bonded within 1.22 times the sum of their covalent radii plus 0.1 Å, and hollows of different stacking aren't told apart.", "search": "The learned potential PET-MAD began 18 scans and 40 guesses with the bonds half made, and refined the lowest, which it also tried at 24 other places. Another learned potential climbed from 32 copies of the lowest tops. DFT tried 3 of the lowest paths, and a lower one may exist. Moves between sites and conformers are taken to be faster than the step. One calculator jumped between all these structures, which is the likely cause of any warning on its trajectory's energy.", "known_errors": ["Against 15 barriers of small molecules on Ru, Rh, Ir and NiAl, derived from measurements (three are those of functionals that match molecular beams, one of them RPBE), the mean absolute error was 0.41 eV (46% of the mean size) in rev-vdW-DF2, 0.50 (55%) in r²SCAN+rVV10, 0.35 (39%) in optB88-vdW and 0.16 (18%) in RPBE. On average rev-vdW-DF2 put the 7 from the gas 0.56 eV (77%) too low, the 5 splittings on the surface 0.29 eV (31%) too low and the 3 recombinations 0.28 eV (22%) too high. In rev-vdW-DF2, 29 differences between them of over 0.2 eV (0.87 on average) were 58% off, and 86% had the right sign. So rev-vdW-DF2 missed our pass mark (0.2 eV and 25%, with differences under 50% off and 85% right in sign). RPBE met it. Trends between faces are barely tested. No measured case had a halogen, a precursor or a large ligand, or was on Mo or a silicide.", "A random 162 steps were searched again on PET-MAD alone, about three times as hard and from another seed. In rev-vdW-DF2 its top was over 0.1 eV lower (about 14% of a typical barrier) in 24, and that much higher in 11. Only 10 of the lower ones were converged saddles that lead to the products, and those were at most 0.5 eV lower.", "As a test of the program alone, VASP made r²SCAN+rVV10 single points on the same structures for 1099 steps of smaller fragments without spin. Its barriers differed from our DFT code's by a mean 0.004 eV (0.6% of their mean size), and by at most 0.03."], "outcome": "The top is a saddle that was converged on DFT's forces, with a negative curvature along its mode. DFT relaxations from its two sides gave the structures before and after it. Those could stop at 0.05 eV/Å, so either may be a shelf and no true minimum.", "top_above_the_reactants_eV": {"rev-vdW-DF2": 1.25, "r²SCAN+rVV10": 1.23, "optB88-vdW": 1.17, "RPBE": 1.33, "range": "0.16 eV, 13% of their mean size (0.08 eV without RPBE)"}, "reaction_energy_eV": {"rev-vdW-DF2": -1.28, "r²SCAN+rVV10": -1.38, "optB88-vdW": -1.35, "RPBE": -1.03, "range": "0.35 eV, 28% of their mean size (0.10 eV without RPBE)", "signs": "agree"}, "rates": {"about": "By transition-state theory, at kT/h over the highest in free energy of the top and the two sides, with no tunnelling, diffusion or count of equivalent paths. Where two fragments meet, a constant is per site, and is to be multiplied by both coverages. The adsorbate's atoms vibrate harmonically on a rigid slab, with imaginary modes and those under 50 cm⁻¹ raised to that, which understates the entropy of what is loosely bound.", "°C": [200, 300, 400], "forward": {"rev-vdW-DF2_zero_point_change_to_the_top_eV": -0.12, "rev-vdW-DF2_prefactor_over_the_top_at_300_°C_per_s": "2.6e+13", "log10_rate_constant_per_s": {"rev-vdW-DF2": [1.2, 3.4, 5.0], "r²SCAN+rVV10": [1.4, 3.6, 5.2], "optB88-vdW": [2.1, 4.1, 5.6], "RPBE": [0.4, 2.7, 4.4], "range": [1.7, 1.4, 1.2], "range_without_RPBE": [0.9, 0.7, 0.6]}}, "backward": {"rev-vdW-DF2_zero_point_change_to_the_top_eV": -0.06, "rev-vdW-DF2_prefactor_over_the_top_at_300_°C_per_s": "2.6e+13", "log10_rate_constant_per_s": {"rev-vdW-DF2": [-13.0, -8.3, -5.0], "r²SCAN+rVV10": [-13.9, -9.0, -5.6], "optB88-vdW": [-12.9, -8.2, -4.9], "RPBE": [-11.2, -6.8, -3.7], "range": [2.7, 2.2, 1.9], "range_without_RPBE": [1.0, 0.8, 0.7]}}}, "in_rev-vdW-DF2": {"apart": {"CNH2*": "C to 2 Al and 1 Sc; N to 1 Sc", "C*": "C to 4 Al and 2 Sc", "NH2*": "N to 1 Al and 1 Sc"}, "along_the_path": {"before": {"eV_against_the_top_on_the_structures_mesh": -0.59, "parting_C1–N2_Å": 1.53, "bonded": "C to 3 Al and 1 Sc; N to 1 Al"}, "top": {"eV_against_the_top_on_the_structures_mesh": 0.0, "parting_C1–N2_Å": 2.18, "bonded": "C to 3 Al and 2 Sc; N to 1 Al"}, "after": {"eV_against_the_top_on_the_structures_mesh": -2.1, "parting_C1–N2_Å": 3.05, "bonded": "C to 3 Al and 2 Sc; N to 1 Al and 1 Sc"}}, "at_the_top": {"bonds_to_the_slab_Å": {"C1–Al(s)": [1.93, 1.94, 2.33], "C1–Sc(s)": [2.48, 2.5], "N2–Al(s)": [1.89]}, "own_bonds_Å": {"N2–H3": 1.02, "N2–H4": 1.02}, "bader_charge_e": -2.68, "bader_charges_e": {"C1": -2.12, "N2": -1.27, "H3": 0.35, "H4": 0.35}, "work_function_eV": {"clean": 4.43, "with_it": 4.1}, "d_band_centre_of_the_bonded_atoms_when_clean_eV": 1.94, "largest_move_of_a_slab_atom_Å": 0.48, "wavenumbers_cm-1": "323i 119 213 283 367 468 566 576 729 1499 3345 3450", "structure_Å": "C1 0.00 0.00 0.10; N2 0.07 -1.36 1.80; H3 -0.73 -1.14 2.40; H4 0.93 -1.09 2.28; Sc(s) -0.02 -0.60 -2.30; Sc(s) -0.02 2.48 -0.15; Al(s) -0.05 -2.32 0.18; Al(s) -1.89 0.34 -0.15; Al(s) 1.87 0.39 -0.18"}}, "doubts": ["Some of these results are doubtful; see the notes after them."], "notes_on_the_results": {"doubts": ["C* has an atom of C sunk below the slab's outer ones, and lies 0.60 eV in rev-vdW-DF2 under its lowest pose without that. Sites under a face weren't sought, so another face's or fragment's may have been missed."]}, "run_times": ["a search for a fragment's poses with the learned potential PET-MAD (68 atoms): 145 s on 16 vCPUs (AMD EPYC).", "a search for a step's saddles with the learned potential PET-MAD (68 atoms): 639 s on 16 vCPUs (AMD EPYC).", "rev-vdW-DF2 search for a saddle and its ends in our DFT code, with the learned potential PET-MAD choosing the steps, 2 runs (68 atoms): 309 to 495 s each on 16 vCPUs (AMD EPYC).", "rev-vdW-DF2 relaxation of a slab in our DFT code (64 atoms): 17 s on 16 vCPUs (AMD EPYC).", "rev-vdW-DF2 single point on a slab in our DFT code, with a search for lower electronic states, 3 runs (64 to 68 atoms): 12 to 179 s each on 16 vCPUs (AMD EPYC).", "r²SCAN+rVV10 single point on a slab in our DFT code, with a search for lower electronic states, 2 runs (64 to 68 atoms): 69 to 75 s each on 16 vCPUs (AMD EPYC).", "optB88-vdW single point on a slab in our DFT code, with a search for lower electronic states, 2 runs (64 to 68 atoms): 29 to 37 s each on 16 vCPUs (AMD EPYC).", "RPBE single point on a slab in our DFT code, with a search for lower electronic states, 2 runs (64 to 68 atoms): 25 to 29 s each on 16 vCPUs (AMD EPYC).", "searches for saddles and their ends with a learned potential, and not DFT (68 atoms): 31 s on one shared H100.", "rev-vdW-DF2 force constants of an adsorbate by finite differences in our DFT code (68 atoms): 226 s on 16 vCPUs (AMD EPYC)."]}